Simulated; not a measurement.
{"formula": "Cs6BaBr8", "space_group": "R-3", "property": "electric field gradients and quadrupole couplings", "method": {"name": "r²SCAN+rVV10", "program": "dft", "known_error": "In our tests on 74 crystals, 83 quadrupole couplings of various elements lay typically 10% from the measured ones, and within 25% four times in five, though small ones can be far off."}, "notes": ["The gradients are for atoms at rest. Vzz is the tensor's principal value of largest size. A coupling is the size of eQVzz/h, for the isotope's tabulated quadrupole moment Q (Stone, IAEA, INDC(NDS)-0833, 2021). A site's number counts its element's sites in the structure's order.", "The remaining notes are on the crystal's structure and ground state.", "The gap of a halide in r²SCAN+rVV10 is typically 25 to 35% too narrow, by our tests."], "caution": "Some of these results are doubtful; see the notes after them.", "structure": {"cell": {"a": 10.485, "c": 21.04}, "sites": [["Cs", "18f", 0.0146, 0.4063, 0.9193], ["Ba", "3a", 0, 0, 0], ["Br", "6c", 0, 0, 0.3418], ["Br", "18f", 0.0075, 0.2565, 0.0844]], "relaxed_in": "r²SCAN+rVV10", "starting_structure": "a calculated one from the Alexandria database"}, "values": {"sites": {"Cs": {"Vzz_1e21_V_per_m2": 2.62, "asymmetry": 0.87, "isotope": "133Cs", "quadrupole_coupling_size_MHz": 0.217, "highest_NQR_line_MHz": 0.043}, "Ba": {"Vzz_1e21_V_per_m2": 0.73, "asymmetry": 0.0, "isotope": "137Ba", "quadrupole_coupling_size_MHz": 4.16, "highest_NQR_line_MHz": 2.08}, "Br1": {"Vzz_1e21_V_per_m2": 0.95, "asymmetry": 0.0, "Vzz_axis": "along c", "isotope": "79Br", "quadrupole_coupling_size_MHz": 7.12, "highest_NQR_line_MHz": 3.56}, "Br2": {"Vzz_1e21_V_per_m2": 2.76, "asymmetry": 0.59, "Vzz_axis": "towards a neighbouring Ba", "isotope": "79Br", "quadrupole_coupling_size_MHz": 20.6, "highest_NQR_line_MHz": 10.9}}}, "ground_state": {"method": "r²SCAN+rVV10", "program": "dft", "energy_above_hull_meV_per_atom": 52, "magnetic_order": "none"}, "notes_on_the_results": {"notes": ["By Löwdin's projections, Br1's p orbital along the axis of Vzz holds 1.84 electrons, and the two across it 1.81 each on average; Br2's p orbital along the axis of Vzz holds 1.79 electrons, and the two across it 1.82 each on average. These counts move charge from anions to cations, so they compare only between sites with like neighbours, and to about 0.03 electron. In our tests an imbalance of under 0.2 electron followed the gradient poorly.", "Where the asymmetry is near 1, Vzz's sign and axis say little."]}, "run_times": {"this_property": ["r²SCAN+rVV10 single point with electric field gradients (15 atoms, 4×4×4 k-mesh): 14 s on 16 vCPUs (Intel Xeon).", "r²SCAN+rVV10 single point (15 atoms, 4×4×4 k-mesh): 7 s on 16 vCPUs (AMD EPYC).", "Together these used 5.6 vCPU-minutes."]}}